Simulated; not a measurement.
{"formula": "La2Au4Zn3Ga", "space_group": "P-4m2", "property": "Bader charges", "method": {"name": "r²SCAN, with Bader's analysis of the density", "program": "our DFT code", "known_error": "In our tests on over 100 crystals, our DFT code's and VASP's mean charges of an element differed by 0.01 e in the median, and by about 0.3 e at most, in perchlorates, where our DFT code's match a calculation with all the electrons."}, "notes": ["Sites are numbered by element in the order of the structure's list, and are given only where an element's atoms differ by 0.05 e or more.", "A Bader charge is not an oxidation state: in a salt it's usually smaller, and in an alloy it also counts how the atoms share the space.", "Our own script averages the atoms' charges, and gives any maximum of the density on a bond between two like atoms of a non-metal or metalloid to those atoms.", "Electrons between the atoms, as in an electride, count as an atom's unless the density has a maximum there.", "The values leave out spin–orbit coupling."], "structure": {"cell": {"a": 4.532, "c": 10.084}, "sites": [["La", "2g", 0, 0.5, 0.2508], ["Au", "1a", 0, 0, 0], ["Au", "1b", 0.5, 0.5, 0], ["Au", "2g", 0, 0.5, 0.6267], ["Zn", "1c", 0.5, 0.5, 0.5], ["Zn", "2g", 0, 0.5, 0.8756], ["Ga", "1d", 0, 0, 0.5]], "relaxed_in": "r²SCAN", "starting_structure": "a calculated one from the Alexandria database"}, "values": {"mean_charges_e": {"La": 1.67, "Au": -1.09, "Zn": 0.26, "Ga": 0.24}, "charges_of_unlike_sites_e": {"Au1": -0.88, "Au2": -0.89, "Au3": -1.3}, "mean_basin_volumes_Å3": {"La": 22.7, "Au": 25.5, "Zn": 14.5, "Ga": 16.2}}, "ground_state": {"method": "r²SCAN", "program": "our DFT code", "energy_above_hull_meV_per_atom": 11, "magnetic_order": "none"}, "run_times": {"this_property": ["Our DFT code, r²SCAN single point with Bader charges (10 atoms, 432 k-points): 37 s on 4 vCPUs (AMD EPYC)."]}}